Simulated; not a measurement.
{"formula": "LaNiRuP2", "space_group": "I-4m2", "property": "magnetic ground state among collinear orders", "method": {"name": "r²SCAN", "program": "dft", "known_error": "On metals of V to Ni other than oxides and halides in our tests, it told rightly whether a magnet has a net moment or is an antiferromagnet in 82 of 96, made strong magnets' net moments 14% too large on average, and gave moments to 13 of 22 that have no magnetic order. Its competing phases and elements may have used any of our builds. Put on one zero, their energies agreed within 0.13 meV per atom in nine of ten, but about one magnetic run in fifty ended in another state."}, "notes": ["The moments are spins alone, and a site's is that within a sphere whose radius is about 0.4 of its atom's shortest bond.", "The polarisation is averaged over about 0.1 eV.", "Moments that are too large can reverse the polarisation's sign, as they do in iron.", "In our tests r²SCAN made most magnetic metals' net moments too large, a few by over half. A weak moment can be several times too large, and even a large one may not be real."], "caution": "Some of these results are doubtful; see the notes after them.", "values": {"magnetic_order": "ferromagnetic", "kind_of_order_is_decided_in_this_method": false, "net_moment_μB_per_formula_unit": 0.56, "magnetisation_T": 0.076, "site_moments_μB": {"La": 0.03, "Ni": 0.27, "Ru": 0.17}, "spin_polarisation_at_fermi_level_percent": 48, "list_of_orders": [{"order": "parallel spins", "energy_meV_per_magnetic_atom": 0}, {"order": "spins opposed in none of the Ni–Ni pairs at 3.82 Å and all of the Ni–Ru pairs at 5.86 Å", "energy_meV_per_magnetic_atom": 1.1}, {"order": "spins opposed in all of the Ni–Ni pairs at 3.82 Å (no moment on Ru)", "energy_meV_per_magnetic_atom": 6.9}]}, "structure": {"cell": {"a": 3.821, "c": 11.726}, "sites": [["La", "2a", 0, 0, 0], ["Ni", "2c", 0, 0.5, 0.25], ["Ru", "2d", 0, 0.5, 0.75], ["P", "4e", 0, 0, 0.3576]], "relaxed_in": "r²SCAN", "starting_structure": "a calculated one from the Alexandria database"}, "ground_state": {"method": "r²SCAN", "program": "dft", "energy_above_hull_meV_per_atom": 67}, "notes_on_the_results": {"notes": ["By their coarse meshes of k-points, the list's energies can be several meV off.", "The magnetic order is undecided, since the lowest states are too close to rank with confidence. One of them has opposed spins and no net moment, and the values are for another. DFT often gives a metal weak moments that the real one lacks, so this one's may not be real.", "This is the lowest state found from nine collinear starts. The list's distances and energies, per Ni or Ru atom, are from rougher runs with fewer k-points, on the structure relaxed from parallel spins. With the full k-points, and relaxed only where that promised a gain, the best other state lies 2.8 meV per Ni or Ru atom higher. The list leaves out the state without moments, which lies at +9.0."]}}